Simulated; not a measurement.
{"formula": "Cs3MoF7", "space_group": "P4/mbm", "property": "magnetic ground state among collinear orders", "method": {"name": "r²SCAN+U (U = 2.7 eV on Mo)", "program": "dft", "known_error": "On oxides and halides with a U in our tests, it told rightly whether a magnet has a net moment or is an antiferromagnet in 158 of 184, missed measured ordered moments by 0.3 μB on average, and gave an order to 10 of 11 that really have none. Its competing phases and elements may have used any of our builds. Put on one zero, their energies agreed within 0.13 meV per atom in nine of ten, but about one magnetic run in fifty ended in another state."}, "notes": ["The moments are spins alone, and a site's is that within a sphere whose radius is about 0.4 of its atom's shortest bond. That holds only a third to three quarters of a 4d or 5d ion's spin.", "A label such as F2 counts that element's sites, in the structure's order.", "The gap in r²SCAN+U may be too narrow, but a U on Mo or W can also open a gap in a crystal that is really a metal."], "caution": "Some of these results are doubtful; see the notes after them.", "values": {"magnetic_order": "ferromagnetic", "kind_of_order_is_decided_in_this_method": false, "net_moment_μB_per_formula_unit": 2.0, "magnetisation_T": 0.1, "site_moments_μB": {"Mo": 1.09, "F2": 0.05}}, "structure": {"cell": {"a": 8.554, "c": 6.306}, "sites": [["Cs", "2a", 0, 0, 0], ["Cs", "4h", 0.1921, 0.6921, 0.5], ["Mo", "2d", 0, 0.5, 0], ["F", "2b", 0, 0, 0.5], ["F", "4g", 0.1661, 0.6661, 0], ["F", "8k", 0.3885, 0.8885, 0.2219]], "relaxed_in": "r²SCAN+U (U = 2.7 eV on Mo)", "starting_structure": "a calculated one from the Alexandria database"}, "ground_state": {"method": "r²SCAN+U", "program": "dft", "energy_above_hull_meV_per_atom": 1}, "notes_on_the_results": {"notes": ["The lowest orders that were compared lie within 1 meV per magnetic atom of each other, so in this method the crystal would order only below about 10 K, if at all, unless other pairs of spins couple more strongly.", "The magnetic order is undecided, since the lowest states are too close to rank with confidence. One of them has opposed spins and no net moment, and the values are for another.", "This is the lowest state found from seven collinear starts. With the full k-points, and relaxed only where that promised a gain, the best other state, in which the share of Mo–Mo pairs that are opposed is all at 6.05 Å and none at 6.31 Å, lies within 0.1 meV per Mo of it.", "The electrons with a U may settle in several states, and this is the lowest that a search found in this cell."]}}